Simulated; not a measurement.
{"formula": "Ba2Au4AlSi3", "space_group": "P-4m2", "property": "electric field gradients and quadrupole couplings", "method": {"name": "r²SCAN", "program": "dft", "known_error": "These runs use's own PAW data, which differ from the ground state's."}, "notes": ["The gradients are for atoms at rest. Vzz is the tensor's principal value of largest size. A coupling is the size of eQVzz/h, for the isotope's tabulated quadrupole moment Q (Stone, IAEA, INDC(NDS)-0833, 2021). A site's number counts its element's sites in the structure's order.", "Spin–orbit coupling is left out, which can move the gradients at and beside Au. In our tests it moved some heavy elements' by next to nothing, and Bi's in Bi₂Se₃ by over half."], "caution": "Some of these results are doubtful; see the notes after them.", "structure": {"cell": {"a": 4.504, "c": 10.599}, "sites": [["Ba", "2g", 0, 0.5, 0.2467], ["Au", "1a", 0, 0, 0], ["Au", "1b", 0.5, 0.5, 0], ["Au", "2g", 0, 0.5, 0.6237], ["Al", "1c", 0.5, 0.5, 0.5], ["Si", "1d", 0, 0, 0.5], ["Si", "2g", 0, 0.5, 0.8739]], "relaxed_in": "r²SCAN", "starting_structure": "a calculated one from the Alexandria database"}, "values": {"sites": {"Ba": {"Vzz_1e21_V_per_m2": 3.5, "asymmetry": 0.7, "isotope": "137Ba", "quadrupole_coupling_size_MHz": 20.0, "highest_NQR_line_MHz": 10.8}, "Au1": {"Vzz_1e21_V_per_m2": -3.12, "asymmetry": 0.0, "Vzz_axis": "along c", "isotope": "197Au", "quadrupole_coupling_size_MHz": 41.3, "highest_NQR_line_MHz": 20.7}, "Au2": {"Vzz_1e21_V_per_m2": -2.5, "asymmetry": 0.0, "Vzz_axis": "along c", "isotope": "197Au", "quadrupole_coupling_size_MHz": 33.0, "highest_NQR_line_MHz": 16.5}, "Au3": {"Vzz_1e21_V_per_m2": 5.01, "asymmetry": 0.37, "Vzz_axis": "at right angles to c", "isotope": "197Au", "quadrupole_coupling_size_MHz": 66.3, "highest_NQR_line_MHz": 33.9}, "Al": {"Vzz_1e21_V_per_m2": -1.84, "asymmetry": 0.0, "isotope": "27Al", "quadrupole_coupling_size_MHz": 6.53, "highest_NQR_line_MHz": 1.96}, "Si1": {"Vzz_1e21_V_per_m2": -2.59, "asymmetry": 0.0}, "Si2": {"Vzz_1e21_V_per_m2": 1.17, "asymmetry": 0.57}}}, "ground_state": {"method": "r²SCAN", "program": "dft", "energy_above_hull_meV_per_atom": 66, "magnetic_order": "none"}, "notes_on_the_results": {"notes": ["At Au1, a coarser mesh of k-points changes the gradient by 6%.", "At Au2, a coarser mesh of k-points changes the gradient by 6%.", "By Löwdin's projections in the DFT code, Au1's d orbitals hold 9.58 electrons, and dxy + dx²−y² − (dxz + dyz)/2 − dz² is +0.02, with z along the axis of Vzz; Au2's d orbitals hold 9.58 electrons, and dxy + dx²−y² − (dxz + dyz)/2 − dz² is +0.01, with z along the axis of Vzz; Au3's d orbitals hold 9.52 electrons, and dxy + dx²−y² − (dxz + dyz)/2 − dz² is +0.01, with z along the axis of Vzz. These counts move charge from anions to cations, so they compare only between sites with like neighbours, and to about 0.03 electron. A positive imbalance makes Vzz more positive, but uneven p orbitals, which aren't counted, often outweigh it.", "The gradient at Au1, Au2 and Au3 is less sure than the known error says. Those of linear gold(I) were 11 to 38% too small, and those of square-planar gold(III) up to 1.9 mm/s off, most of all where the measured one is near zero.", "At Ba, Al, Si1 and Si2, a coarser mesh of k-points may change the gradient by up to a quarter, or by 0.04 × 10²¹ V/m² where it is small."]}, "run_times": {"this_property": ["r²SCAN single point with electric field gradients (10 atoms, 1,960 k-points): 4.2 min on 4 vCPUs (Intel Xeon).", "r²SCAN single point with electric field gradients on a coarser k-mesh as a check (10 atoms, 864 k-points): 34 s on 4 vCPUs (Intel Xeon).", "r²SCAN single point (10 atoms, 384 k-points): 31 s on 4 vCPUs (AMD EPYC).", "Together these used 21 vCPU-minutes."]}}